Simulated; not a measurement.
{"formula": "Li2MgPaTe4", "space_group": "P2/m", "property": "relaxed structure and formation energy", "method": {"name": "r²SCAN+rVV10", "program": "dft", "known_error": "On compounds of Pa to Cm in our tests, with or without rVV10, it missed over 50 measured formation enthalpies by 0.07 to 0.08 eV per atom and 147 volumes by 2.2% on average. Its competing phases and elements may have used any of our builds. Put on one zero, their energies agreed within 0.13 meV per atom in nine of ten, but about one magnetic run in fifty ended in another state."}, "notes": ["A learned potential took the relaxation's first steps, and DFT finished it. No distortion of lower symmetry was looked for, except any that an order of spins or orbitals brings, so the crystal may be unstable against one.", "The values with spin–orbit coupling rest on a further run, with no atom moved and the spins started along c. All the others leave it out. With Pa to Cm we haven't tested the coupling's effect on the formation energy against measurement, and it can differ much between functionals and between programs.", "The hull is built from a list of measured and predicted phases of these elements, in the same method. Most of those were relaxed by a learned potential and then loosely by DFT, which in a few left the potential's cell as it was.", "In our tests the cohesive energies of Th to Cm missed by up to 1 eV per atom.", "A label such as Li1 counts that element's sites, in the structure's order.", "The formation energy is relative to bcc Li, hcp Mg, tetragonal Pa and trigonal Te.", "Our list of phases has no other structure of this formula, so none was compared.", "Few compounds of Pa have been made, so a missing competing phase is likelier than usual.", "A partly filled 5f shell has several states in r²SCAN, and a calculation can end in one that is up to 0.1 eV per atom above the lowest, with another gap and another ranking of the magnetic orders. In our tests, r²SCAN's volumes for metals with moments on uranium, plutonium or americium ran from 6% too small to 15% too large.", "Protactinium has no stable isotope, so this crystal is radioactive.", "Its gap is called direct or indirect in the zone of the magnetic cell, which is twice as large as the crystal's primitive cell and folds its bands.", "Its two gaps alone don't show whether spin–orbit coupling has inverted the bands.", "r²SCAN+rVV10 can choose the wrong magnetic order, or give one to a crystal that really has none."], "caution": "Some of these results are doubtful; see the notes after them.", "structure": {"cell": {"a": 7.374, "b": 4.243, "c": 7.424, "beta": 108.93}, "sites": [["Li", "1a", 0, 0, 0], ["Li", "1e", 0.5, 0.5, 0], ["Mg", "1f", 0, 0.5, 0.5], ["Pa", "1g", 0.5, 0, 0.5], ["Te", "2m", 0.2401, 0, 0.7444], ["Te", "2n", 0.2426, 0.5, 0.2394]], "relaxed_in": "r²SCAN+rVV10", "before_relaxation": {"source": "a calculated one from the Alexandria database", "space_group": "P2/m", "cell": {"a": 7.401, "b": 4.27, "c": 7.468, "beta": 109.14}, "sites": [["Li", "1a", 0, 0, 0], ["Li", "1e", 0.5, 0.5, 0], ["Mg", "1f", 0, 0.5, 0.5], ["Pa", "1g", 0.5, 0, 0.5], ["Te", "2m", 0.241, 0, 0.7446], ["Te", "2n", 0.2439, 0.5, 0.2395]]}}, "values": {"formation_energy_eV_per_atom": -1.067, "energy_above_hull_meV_per_atom": 24, "cohesive_energy_eV_per_atom": 3.81, "band_gap_eV": 0.07, "gap_is_direct": false, "least_direct_gap_eV": 0.11, "density_g_per_cm3": 5.89, "volume_Å3_per_atom": 27.46, "magnetic_order": "antiferromagnetic", "kind_of_order_is_decided_in_this_method": false, "net_moment_μB_per_formula_unit": 0.0, "formation_energy_with_spin_orbit_eV_per_atom": -1.065, "band_gap_with_spin_orbit_eV": 0.08, "dimensions_of_bonding": 3, "is_polar": false, "nearest_neighbours_Å": {"Li–Te": 2.97, "Mg–Te": 2.97, "Pa–Te": 3.04}, "neighbours": {"Li1": "6 Te (4 at 2.97 and 2 at 2.99 Å) [LiTe₆ octahedron]", "Li2": "6 Te (2 at 2.99 and 4 at 3.07 Å) [LiTe₆ octahedron]", "Mg": "6 Te (4 at 2.97 and 2 at 3.03 Å) [MgTe₆ octahedron]", "Pa": "6 Te (2 at 3.04 and 4 at 3.08 Å) [PaTe₆ octahedron]", "Te1": "2 Mg at 2.97 Å, 3 Li (1 at 2.99 and 2 at 3.07 Å) and 1 Pa at 3.04 Å", "Te2": "3 Li (2 at 2.97 and 1 at 2.99 Å), 1 Mg at 3.03 Å and 2 Pa at 3.08 Å"}, "lowest_mixture_of_other_formulas": [{"formula": "Li2Te", "space_group": "Fm-3m", "share_of_atoms": 0.375, "formation_energy_eV_per_atom": -1.178, "structure_is_from": "the Materials Project"}, {"formula": "PaTe2", "space_group": "Immm", "share_of_atoms": 0.375, "formation_energy_eV_per_atom": -1.044, "structure_is_by_analogy": true}, {"formula": "MgTe", "space_group": "P6_3mc", "share_of_atoms": 0.25, "formation_energy_eV_per_atom": -1.029, "structure_is_from": "the Materials Project"}], "energy_above_that_mixture_meV_per_atom": 24}, "notes_on_the_results": {"notes": ["Through its 6 Te, Li1 shares edges with 6 Li, 4 Mg and 2 Pa, and corners with 6 Pa. Through its 6 Te, Li2 shares edges with 6 Li, 2 Mg and 4 Pa, and corners with 6 Mg. Through its 6 Te, Mg shares edges with 6 Li, 2 Mg and 4 Pa, and corners with 6 Li. Through its 6 Te, Pa shares edges with 6 Li, 4 Mg and 2 Pa, and corners with 6 Li.", "The moments on protactinium are the spins alone, without the orbital moment, which opposes the spin and is usually as large or larger. The real moments on protactinium, and their order, may be quite different, and in many such metals they vanish.", "The magnetic order is undecided, since the lowest states are too close to rank with confidence.", "In r²SCAN+rVV10, a gap as narrow as this crystal's is often half the real one, or less."]}, "run_times": {"relaxation_and_ground_state": ["The learned potential PET-MAD, first guess at the structure, which DFT may not use (8 atoms): 11 s on 4 vCPUs (AMD EPYC).", "r²SCAN+rVV10 single point (8 atoms, 48 k-points, spin-polarised): 14 s on 4 vCPUs (Intel Xeon).", "r²SCAN+rVV10 single point, 21 runs: from 5 s (8 atoms, 224 k-points, light settings) to 1.9 min (32 atoms, 108 k-points, spin-polarised) on 16 vCPUs, summing to 9.0 min.", "r²SCAN+rVV10 relaxation (8 atoms, 180 k-points, spin-polarised, 5 steps): 17 s on 16 vCPUs (Intel Xeon).", "r²SCAN+rVV10 single point with band energies, 3 runs (16 atoms, spin-polarised): from 15 s (70 k-points, bands at 12 k-points) to 87 s (216 k-points, bands at 178 k-points) on 16 vCPUs (Intel Xeon), summing to 2.4 min.", "r²SCAN+rVV10+SOC single point with band energies, 2 runs (16 atoms, 70 k-points): 62 s (bands at 12 k-points) and 5.0 min (with a search for the band edges over many further k-points) on 16 vCPUs (Intel Xeon).", "Together these used 4.7 vCPU-hours."]}}